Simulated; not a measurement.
{"formula": "RbLiTlCl3", "space_group": "P2_1/m", "property": "relaxed structure and formation energy", "method": {"name": "r²SCAN+rVV10", "program": "our DFT code"}, "notes": ["A learned potential took the relaxation's first steps, and DFT finished it. No distortion of lower symmetry was looked for, except any that an order of spins or orbitals brings, so the crystal may be unstable against one.", "The values with spin–orbit coupling rest on a further run, with no atom moved. All the others leave it out. In our tests on six compounds, our DFT code and VASP differed by 0.01 eV per atom on average in the coupling's effect on the formation energy.", "The hull is built from a list of measured and predicted phases of these elements, in the same method. Most of those were relaxed by a learned potential and then loosely by DFT, which in a few left the potential's cell as it was.", "Without spin–orbit coupling, which lowers free atoms of Tl, Pb, Bi and Po, the cohesive energy is too high.", "A label such as Cl1 counts that element's sites, in the structure's order.", "The formation energy is relative to bcc Rb, bcc Li, hcp Tl and Cl₂ molecules.", "Our list of phases has no other structure of this formula, so none was compared.", "Without spin–orbit coupling, the gap in r²SCAN+rVV10 of a halide of Tl or Pb is typically about 10% too narrow.", "With spin–orbit coupling a gap in r²SCAN+rVV10 is usually too narrow, so it needn't be nearer the real one than the gap without."], "structure": {"cell": {"a": 9.321, "b": 4.16, "c": 9.667, "beta": 94.65}, "sites": [["Rb", "2e", 0.1877, 0.25, 0.147], ["Li", "2e", 0.591, 0.25, 0.0933], ["Tl", "2e", 0.1891, 0.25, 0.6226], ["Cl", "2e", 0.519, 0.25, 0.8496], ["Cl", "2e", 0.8377, 0.25, 0.1205], ["Cl", "2e", 0.8744, 0.25, 0.6127]], "relaxed_in": "r²SCAN+rVV10", "before_relaxation": {"source": "a calculated one from the Alexandria database", "space_group": "P2_1/m", "cell": {"a": 9.596, "b": 4.307, "c": 9.851, "beta": 96}, "sites": [["Rb", "2e", 0.1894, 0.25, 0.1534], ["Li", "2e", 0.5926, 0.25, 0.0895], ["Tl", "2e", 0.1761, 0.25, 0.6303], ["Cl", "2e", 0.5092, 0.25, 0.8508], ["Cl", "2e", 0.8368, 0.25, 0.113], ["Cl", "2e", 0.8612, 0.25, 0.6062]]}}, "values": {"formation_energy_eV_per_atom": -1.831, "energy_above_hull_meV_per_atom": 46, "cohesive_energy_eV_per_atom": 3.29, "band_gap_eV": 4.14, "gap_is_direct": false, "least_direct_gap_eV": 4.16, "density_g_per_cm3": 3.58, "volume_Å3_per_atom": 31.13, "magnetic_order": "none", "formation_energy_with_spin_orbit_eV_per_atom": -1.802, "band_gap_with_spin_orbit_eV": 3.97, "least_direct_gap_with_spin_orbit_eV": 3.99, "dimensions_of_bonding": 3, "is_polar": false, "nearest_neighbours_Å": {"Li–Cl": 2.29, "Tl–Cl": 2.93, "Rb–Cl": 3.21}, "neighbours": {"Rb": "7 Cl at 3.21 to 3.43 Å", "Li": "4 Cl (1 at 2.29 and 3 at 2.40 Å) [LiCl₄, with angles of 98, 108, 115 and 120°]", "Tl": "5 Cl (1 at 2.93, 2 at 3.10 and 2 at 3.26 Å) [1 more Cl at 3.63 Å]", "Cl1": "3 Li at 2.40 Å and 2 Rb at 3.43 Å", "Cl2": "1 Li at 2.29 Å, 3 Rb (1 at 3.25 and 2 at 3.31 Å) and 2 Tl at 3.26 Å", "Cl3": "3 Tl (1 at 2.93 and 2 at 3.10 Å) and 2 Rb at 3.21 Å"}, "shortest_distances_of_other_pairs_Å": {"Li–Li": 3.16, "Rb–Li": 3.84, "Li–Tl": 3.89}, "lowest_mixture_of_other_formulas": [{"formula": "RbLiCl2", "space_group": "Cmcm", "share_of_atoms": 0.667, "formation_energy_eV_per_atom": -2.208, "structure_is_from": "the Materials Project"}, {"formula": "TlCl", "space_group": "Pm-3m", "share_of_atoms": 0.333, "formation_energy_eV_per_atom": -1.214, "structure_is_from": "the Materials Project"}], "energy_above_that_mixture_meV_per_atom": 46}, "notes_on_the_results": {"notes": ["Through its 4 Cl, Li shares edges with 2 Li, and corners with 2 Li (Li–Cl–Li 120°) and 2 Tl. Through its 5 Cl, Tl shares edges with 4 Tl, and corners with 2 Li. That count leaves out Rb.", "No moments survive from a start with parallel spins.", "The band gap is indirect, from a point near k = (0, 0.17, 0) to the zone-boundary point k = (0.5, 0, −0.5). The least direct gap lies at the zone-boundary point k = (0.5, 0, −0.5). Here k is in the reciprocal axes of the conventional cell."], "on_the_method": {"known_error": "On compounds with a large volume per atom in our tests, it missed measured formation enthalpies by 0.06 eV per atom and volumes by 1.7% on average. Its competing phases and elements may have used any of our builds. Put on one zero, their energies agreed within 0.13 meV per atom in nine of ten, but about one magnetic run in fifty ended in another state."}}, "run_times": {"relaxation_and_ground_state": ["The learned potential PET-MAD, first guess at the structure, which DFT may not use (12 atoms): 14 s on 4 vCPUs (AMD EPYC).", "Our DFT code, r²SCAN+rVV10 single point, 2 runs (12 atoms): 7 s (16 k-points) and 18 s (24 k-points, spin-polarised) on 4 vCPUs (Intel Xeon).", "Our DFT code, r²SCAN+rVV10 relaxation, 2 runs (12 atoms): 8 s (24 k-points, 7 steps) and 9 s (108 k-points, 2 steps) on 16 vCPUs (Intel Xeon).", "Our DFT code, r²SCAN+rVV10 single point with band energies, 2 runs (12 atoms, 24 k-points): 4 s (bands at 86 k-points) and 5 s (bands at 26 k-points) on 16 vCPUs.", "Our DFT code, r²SCAN+rVV10+SOC single point with band energies, 2 runs (12 atoms, 16 k-points): 5 s (bands at 14 k-points) and 15 s (with a search for the band edges over many further k-points) on 16 vCPUs.", "Together these used 15 vCPU-minutes."]}}